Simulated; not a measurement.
{"formula": "PbI2", "space_group": "P3m1", "property": "spin–orbit splittings at the band edges", "method": {"name": "r²SCAN with spin–orbit coupling", "program": "dft", "known_error": "In our tests on 11 semiconductors with no atom heavier than tellurium, r²SCAN's split-off energies were typically 5% under the measured ones (in Carrier and Wei, arXiv:cond-mat/0403409), while its gaps are usually too narrow, and its spin splittings have had only one test against measurement (Sakano et al., arXiv:1205.3005)."}, "notes": ["The bands, and so the gap, were made self-consistent with spin–orbit coupling, with no atom moved.", "The ground state's gap with the coupling is from another run, whose band edges were sought in another way.", "The remaining notes are on the crystal's structure and ground state.", "Without spin–orbit coupling, the gap in r²SCAN+rVV10 of a halide of Tl or Pb is typically about 10% too narrow.", "With spin–orbit coupling a gap in r²SCAN+rVV10 is usually too narrow, so it needn't be nearer the real one than the gap without."], "structure": {"cell": {"a": 4.56, "c": 21.182}, "sites": [["Pb", "1a", 0, 0, 0], ["Pb", "1a", 0, 0, 0.3329], ["Pb", "1b", "1/3", "2/3", 0.6665], ["I", "1a", 0, 0, 0.5776], ["I", "1b", "1/3", "2/3", 0.244], ["I", "1b", "1/3", "2/3", 0.9112], ["I", "1c", "2/3", "1/3", 0.0888], ["I", "1c", "2/3", "1/3", 0.4217], ["I", "1c", "2/3", "1/3", 0.7553]], "relaxed_in": "r²SCAN+rVV10", "starting_structure": "a measured one from the Crystallography Open Database"}, "values": {"r²SCAN_gap_without_the_coupling_eV": 2.63, "r²SCAN_gap_with_the_coupling_eV": 1.75, "valence_top_at": "A", "conduction_bottom_at": "A", "valence_spin_splitting_meV": 0, "valence_spin_splitting_coefficient_α_eV_Å": "under 0.05", "conduction_spin_splitting_meV": 0, "conduction_spin_splitting_coefficient_α_eV_Å": 0.05}, "measured": ["Measured on PbI2 (hexagonal, P-3m1): band gap 2.3 eV (300 K, direct).", "Measured on PbI2 (P-3m1): band gap 2.5 eV (earlier measurements by other methods).", "Measured on PbI2 (P-3m1): band gap 2.32 eV (298 K, direct)."], "ground_state": {"method": "r²SCAN+rVV10", "program": "dft", "energy_above_hull_meV_per_atom": 0, "magnetic_order": "none"}, "notes_on_the_results": {"notes": ["Without the coupling, the conduction edge at A has three levels within 159 meV. With it, the second pair of levels there lies 104 meV higher than the first, and the third 117 meV higher. The closest fit to one threefold level has a split-off energy of under 1 meV. That doesn't count as a value, since the fit misses one of the levels by 28 meV.", "Without the coupling, the valence edge isn't a threefold level that lies clear of the other bands, so it gets no split-off energy.", "Spins at the valence edge: the band's two branches lie within 1 meV of each other. Near A they have no splitting that is linear in k, or one with a coefficient under 0.05 eV Å. The fit gives about 0.047, which is too small to be resolved here.", "Spins at the conduction edge: the band's two branches lie within 1 meV of each other. Near A they part by 2αk, with a linear coefficient α of 0.05 eV Å across [0 0 1] and next to nothing along it. The spins circle round the point at right angles to k, in Rashba's pattern. Their component along any one axis makes up at most 50% of their squared length, with each direction of k weighted by its splitting squared. Rashba's pattern makes up 100% of the spins' squared length, with the same weights."]}, "run_times": {"this_property": ["r²SCAN single point, 2 runs (9 atoms): 8 s (36 k-points) and 14 s (144 k-points) on 4 vCPUs (AMD EPYC).", "r²SCAN single point with band energies, 2 runs (9 atoms, 36 k-points): 14 s (bands at 15 k-points) and 20 s (bands at 31 k-points) on 4 vCPUs (AMD EPYC).", "r²SCAN+SOC single point with band energies (9 atoms, 36 k-points, with a search for the band edges over many further k-points): 47 s on 16 vCPUs (AMD EPYC).", "Together these used 16 vCPU-minutes."]}}